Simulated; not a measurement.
{"step": "ring-C6* → chain-C6*", "abbreviations": {"ring-C6": "a ring of bare carbon atoms, C6", "chain-C6": "a chain of bare carbon atoms, C6"}, "face": "tetragonal WSi₂(112)", "about": "Part of a survey of atoms and small clusters of C, B, Si and P, some with N or O, which a precursor or co-reactant might leave in the thermal atomic layer deposition of WSi2 on itself. The slab was cut from the crystal at rev-vdW-DF2's lattice (a = 3.226, c = 7.858 Å), and is 8.4 Å thick, with its lowest 57% of atoms held and Si outermost. In rev-vdW-DF2 it had the lowest surface energy of 19 endings of 9 low-index faces that aren't polar, each in its smallest cell, at chemical potentials midway between those of the film's equilibria with its two neighbouring solids. In rev-vdW-DF2's tests of this slab with Cl, CO and an adatom, a finer k-mesh than the energies' moved an energy of adsorption by up to 0.005 eV (0.3%), a wider cell (where the site was the same) by 0.04 eV (2.4%), and more held layers by 0.09 eV (5.5%), where the percentages are of those energies' mean size. Its outer atoms shift off their symmetric places, in patterns that lie within 0.02 eV a cell of one another. The film is taken to be this form of the crystal, though it may grow in another, or be amorphous.", "method": "Plane-wave PAW DFT in our DFT code. rev-vdW-DF2 made the structures and vibrations, from starts that learned potentials proposed, and r²SCAN+rVV10, optB88-vdW and RPBE are single points on those structures. optB88-vdW is close kin to rev-vdW-DF2, so their agreement shows little, and RPBE has no dispersion, so it binds large fragments too weakly. A star marks what is adsorbed. Each fragment is alone in its cell on a clean face, where a film that grows is crowded and rough. Energies are electronic, with no zero-point energy unless they say so. The slab is W24Si60, with its lowest 48 atoms held, in a cell of 1.24 nm² by 22.5 Å, with a dipole correction. Its k-mesh is 2×2 shifted for structures and 3×3 for energies, which are extrapolated from a Gaussian smearing of 0.2 eV. Each energy had a search for lower electronic states. rev-vdW-DF2's also tested for a magnet, and the other methods have spin only where it found one. Wavenumbers are with the slab held still, so by the reduced mass the stretch of a bond to one of its atoms is too low, by up to about half where that atom is much the lighter. Reactants and products are each at their lowest found, and apart, from runs that aren't among those timed here. Atoms count as bonded within 1.22 times the sum of their covalent radii plus 0.1 Å, and hollows of different stacking aren't told apart.", "search": "The learned potential PET-MAD began 18 scans and 40 guesses with the bonds half made, and refined the lowest, which it also tried at 24 other places. Another learned potential climbed from 32 copies of the lowest tops. DFT tried 3 of the lowest paths, and a lower one may exist. Moves between sites and conformers are taken to be faster than the step. One calculator jumped between all these structures, which is the likely cause of any warning on its trajectory's energy.", "known_errors": ["Against 15 barriers of small molecules on Ru, Rh, Ir and NiAl, derived from measurements (three are those of functionals that match molecular beams, one of them RPBE), the mean absolute error was 0.41 eV (46% of the mean size) in rev-vdW-DF2, 0.50 (55%) in r²SCAN+rVV10, 0.35 (39%) in optB88-vdW and 0.16 (18%) in RPBE. On average rev-vdW-DF2 put the 7 from the gas 0.56 eV (77%) too low, the 5 splittings on the surface 0.29 eV (31%) too low and the 3 recombinations 0.28 eV (22%) too high. In rev-vdW-DF2, 29 differences between them of over 0.2 eV (0.87 on average) were 58% off, and 86% had the right sign. So rev-vdW-DF2 missed our pass mark (0.2 eV and 25%, with differences under 50% off and 85% right in sign). RPBE met it. Trends between faces are barely tested. No measured case had a halogen, a precursor or a large ligand, or was on Mo or a silicide.", "No measured case had B, Si, P, a bare cluster or a C–C scission, and the error in an energy of formation grows with each atom.", "A random 162 steps were searched again on PET-MAD alone, about three times as hard and from another seed. In rev-vdW-DF2 its top was over 0.1 eV lower (about 14% of a typical barrier) in 24, and that much higher in 11. Only 10 of the lower ones were converged saddles that lead to the products, and those were at most 0.5 eV lower.", "As a test of the program alone, VASP made r²SCAN+rVV10 single points on the same structures for 1099 steps of smaller fragments without spin. Its barriers differed from our DFT code's by a mean 0.004 eV (0.6% of their mean size), and by at most 0.03."], "outcome": "The top is a saddle that was converged on DFT's forces, with a negative curvature along its mode. DFT relaxations from its two sides gave the structures before and after it. Those could stop at 0.05 eV/Å, so either may be a shelf and no true minimum.", "top_above_the_reactants_eV": {"rev-vdW-DF2": 1.15, "r²SCAN+rVV10": 1.17, "optB88-vdW": 1.15, "RPBE": 1.15, "range": "0.02 eV, 2% of their mean size (0.02 eV without RPBE)"}, "reaction_energy_eV": {"rev-vdW-DF2": -1.83, "r²SCAN+rVV10": -1.98, "optB88-vdW": -1.79, "RPBE": -1.66, "range": "0.32 eV, 18% of their mean size (0.19 eV without RPBE)", "signs": "agree"}, "rates": {"about": "By transition-state theory, at kT/h over the highest in free energy of the top and the two sides, with no tunnelling, diffusion or count of equivalent paths. Where two fragments meet, a constant is per site, and is to be multiplied by both coverages. The adsorbate's atoms vibrate harmonically on a rigid slab, with imaginary modes and those under 50 cm⁻¹ raised to that, which understates the entropy of what is loosely bound.", "°C": [200, 300, 400], "forward": {"rev-vdW-DF2_zero_point_change_to_the_top_eV": -0.09, "rev-vdW-DF2_prefactor_over_the_top_at_300_°C_per_s": "1.6e+13", "log10_rate_constant_per_s": {"rev-vdW-DF2": [1.8, 3.9, 5.4], "r²SCAN+rVV10": [1.6, 3.7, 5.2], "optB88-vdW": [1.8, 3.9, 5.4], "RPBE": [1.8, 3.8, 5.3], "range": [0.2, 0.2, 0.2], "range_without_RPBE": [0.2, 0.2, 0.2]}}, "backward": {"rev-vdW-DF2_zero_point_change_to_the_top_eV": -0.07, "rev-vdW-DF2_prefactor_over_the_top_at_300_°C_per_s": "4.2e+13", "log10_rate_constant_per_s": {"rev-vdW-DF2": [-17.5, -11.9, -8.1], "r²SCAN+rVV10": [-19.3, -13.4, -9.3], "optB88-vdW": [-17.0, -11.6, -7.8], "RPBE": [-15.7, -10.5, -6.8], "range": [3.6, 2.9, 2.5], "range_without_RPBE": [2.3, 1.8, 1.5]}}}, "in_rev-vdW-DF2": {"apart": {"ring-C6*": "C to 1 Si (×4); C to 1 W (×2)", "chain-C6*": "C to 2 Si and 1 W; C to 1 Si and 1 W (×3); C to 1 Si; C to 2 Si"}, "along_the_path": {"before": {"eV_against_the_top_on_the_structures_mesh": -1.15, "parting_C1–C6_Å": 1.41, "bonded": "C to 1 Si (×4); C to 1 W (×2)"}, "top": {"eV_against_the_top_on_the_structures_mesh": 0.0, "parting_C1–C6_Å": 2.07, "bonded": "C to 1 Si and 1 W (×2); C to 1 Si (×3); C to 2 Si and 1 W"}, "after": {"eV_against_the_top_on_the_structures_mesh": -1.25, "parting_C1–C6_Å": 3.24, "bonded": "C to 2 Si and 1 W; C to 1 Si and 1 W (×2); C to 1 Si (×3)"}}, "at_the_top": {"bonds_to_the_slab_Å": {"C1–Si(s)": [1.79], "C1–W(s)": [2.41], "C2–W(s)": [2.29], "C2–Si(s)": [2.39], "C3–Si(s)": [1.83], "C4–Si(s)": [1.92], "C5–Si(s)": [1.91], "C6–W(s)": [2.05], "C6–Si(s)": [2.23, 2.38]}, "own_bonds_Å": {"C1–C2": 1.31, "C2–C3": 1.44, "C3–C4": 1.4, "C4–C5": 1.42, "C5–C6": 1.37}, "bader_charge_e": -3.69, "bader_charges_e": {"C1": -0.99, "C2": -0.25, "C3": -0.67, "C4": -0.6, "C5": -0.62, "C6": -0.56}, "work_function_eV": {"clean": 4.63, "with_it": 4.78}, "d_band_centre_of_the_bonded_atoms_when_clean_eV": -0.31, "largest_move_of_a_slab_atom_Å": 0.57, "wavenumbers_cm-1": "484i 221 252 311 340 381 400 429 488 536 591 646 839 988 1084 1282 1337 1611", "structure_Å": "C1 0.00 0.00 0.65; C2 0.01 -1.26 1.00; C3 -1.06 -2.18 1.29; C4 -2.38 -1.71 1.20; C5 -2.70 -0.33 1.11; C6 -1.97 0.59 0.41; W(s) 0.89 -1.40 -1.10; Si(s) 0.10 1.43 -0.42; Si(s) -0.51 -3.38 0.02; Si(s) -3.42 -2.59 -0.15; Si(s) -4.15 0.34 0.04; W(s) -2.31 1.82 -1.19"}}, "doubts": ["Some of these results are doubtful; see the notes after them."], "notes_on_the_results": {"doubts": ["ring-C6* moves distant atoms of the slab by up to 0.41 Å, so its energy may include a change of the face itself."]}, "run_times": ["a search for a fragment's poses with the learned potential PET-MAD (90 atoms): 848 s on 16 vCPUs (Intel Xeon).", "a search for a step's saddles with the learned potential PET-MAD (90 atoms): 774 s on 16 vCPUs (Intel Xeon).", "rev-vdW-DF2 search for a saddle and its ends in our DFT code, with the learned potential PET-MAD choosing the steps, 2 runs (90 atoms): 458 to 1,038 s each on 16 vCPUs (AMD EPYC, Intel Xeon).", "rev-vdW-DF2 relaxation of a slab in our DFT code (84 atoms): 26 s on 16 vCPUs (AMD EPYC).", "rev-vdW-DF2 single point on a slab in our DFT code, with a search for lower electronic states, 3 runs (84 to 90 atoms): 18 to 638 s each on 16 vCPUs (AMD EPYC, Intel Xeon).", "r²SCAN+rVV10 single point on a slab in our DFT code, with a search for lower electronic states, 2 runs (84 to 90 atoms): 68 to 203 s each on 16 vCPUs (AMD EPYC, Intel Xeon).", "optB88-vdW single point on a slab in our DFT code, with a search for lower electronic states, 2 runs (84 to 90 atoms): 23 to 100 s each on 16 vCPUs (AMD EPYC, Intel Xeon).", "RPBE single point on a slab in our DFT code, with a search for lower electronic states, 2 runs (84 to 90 atoms): 18 to 88 s each on 16 vCPUs (AMD EPYC, Intel Xeon).", "searches for saddles and their ends with a learned potential, and not DFT (90 atoms): 27 s on one shared H100.", "rev-vdW-DF2 force constants of an adsorbate by finite differences in our DFT code (90 atoms): 929 s on 16 vCPUs (Intel Xeon)."]}